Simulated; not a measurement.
{"formula": "C6H4CoN4O2", "space_group": "P2_12_12_1", "property": "Bader charges", "method": {"name": "r²SCAN+rVV10, with Bader's analysis of the density", "program": "our DFT code", "known_error": "In our tests on over 100 crystals, our DFT code's and VASP's mean charges of an element differed by 0.01 e in the median, and by about 0.3 e at most, in perchlorates, where our DFT code's match a calculation with all the electrons."}, "notes": ["Sites are numbered by element in the order of the structure's list, and are given only where an element's atoms differ by 0.05 e or more.", "A Bader charge is not an oxidation state: in a salt it's usually smaller, and in an alloy it also counts how the atoms share the space.", "Our own script averages the atoms' charges, and gives any maximum of the density on a bond between two like atoms of a non-metal or metalloid to those atoms.", "The remaining notes are on the crystal's structure and ground state.", "r²SCAN makes azides too stable beside N₂. So an azide can seem stable though the real one would release energy by giving off N₂.", "Without a U, the gap in r²SCAN+rVV10 of a compound with moments on an open d shell can be several times too narrow.", "r²SCAN+rVV10 can choose the wrong magnetic order, or give one to a crystal that really has none."], "caution": "The crystal's structure or ground state is in some doubt; see the notes after the results.", "structure": {"cell": {"a": 5.948, "b": 9.765, "c": 12.542}, "sites": [["Co", "4a", 0.1901, 0.1797, 0.4924], ["C", "4a", 0.0214, 0.5411, 0.4873], ["C", "4a", 0.0599, 0.6431, 0.8144], ["C", "4a", 0.0532, 0.609, 0.698], ["C", "4a", 0.0991, 0.0125, 0.8391], ["C", "4a", 0.178, 0.6384, 0.5179], ["C", "4a", 0.1967, 0.6718, 0.6251], ["O", "4a", 0.0935, 0.0912, 0.6281], ["O", "4a", 0.2123, 0.7217, 0.846], ["N", "4a", 0.1151, 0.6853, 0.0743], ["N", "4a", 0.1125, 0.9773, 0.9421], ["N", "4a", 0.1383, 0.6739, 0.1697], ["N", "4a", 0.1616, 0.6606, 0.2596], ["H", "4a", 0.0031, 0.5105, 0.4047], ["H", "4a", 0.2097, 0.9598, 0.7843], ["H", "4a", 0.18, 0.2548, 0.153], ["H", "4a", 0.2159, 0.3151, 0.9579]], "relaxed_in": "r²SCAN+rVV10", "starting_structure": "a measured one from the Crystallography Open Database"}, "values": {"mean_charges_e": {"Co": 1.34, "C": 0.46, "O": -1.26, "N": -0.51, "H": 0.11}, "charges_of_unlike_sites_e": {"C1": 0.51, "C2": 1.74, "C3": 0.0, "C4": 0.54, "C5": 0.0, "C6": -0.03, "N1": -0.47, "N2": -1.35, "N3": -0.19, "N4": -0.02}, "mean_basin_volumes_Å3": {"Co": 10.4, "C": 9.5, "O": 15.5, "N": 13.5, "H": 6.1}}, "ground_state": {"method": "r²SCAN+rVV10", "program": "our DFT code", "energy_above_hull_meV_per_atom": 276, "magnetic_order": "antiferromagnetic"}, "notes_on_the_results": {"notes": ["The basins leave out 3% of the cell, where the density is under 0.001 electrons per bohr³.", "The remaining notes are on the crystal's structure and ground state.", "Its volume ends 6% smaller than in the measured structure from which it began."]}, "run_times": {"this_property": ["Our DFT code, r²SCAN+rVV10 single point with Bader charges (68 atoms, 60 k-points, spin-polarised): 4.7 min on 16 vCPUs (AMD EPYC)."]}}